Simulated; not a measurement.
{"formula": "Ba(OH)I", "space_group": "Pnma", "property": "point defect", "of": {"defect": "La on Ba's site"}, "method": {"name": "r²SCAN+rVV10 supercell at one k-point, searched from several starting structures in PBEsol, relaxed in VASP, given its energies by single points in our DFT code, corrected for its size, and set against HSE06's band edges", "program": "VASP 6.6.1 for the supercells' structures, with our DFT code for their energies, our DFT code for the band edges and the permittivity, and pydefect 0.10.1 for the correction", "known_error": "Twenty donors' levels were 0.15 eV from measured ones on average, but the seven deeper than 0.1 eV were 0.4 off and the worst 1.4; formation energies were 0.5 eV off for Schottky and Frenkel pairs, nearly all in halides, and a like calculation of neutral oxygen vacancies was 0.8 eV off. All those tests but the oxygen vacancies' had VASP's energies for the supercells, and not our DFT code's. The cells weren't relaxed again in our DFT code, which would usually change the energies only slightly."}, "notes": ["Charges from +1 to −1 were calculated, in a supercell of 64 atoms whose images lie 12.0 Å apart. There, at one mean-value k-point, away from Γ, VASP relaxed 14 defect structures with PBEsol, and then, with r²SCAN+rVV10, the best at each charge that the defect held. A relaxation stops, often at its first step in the second functional, once it is predicted to gain under 4 meV more in the first or 8 meV in the second, and that gain is counted. One that runs out of steps may have up to 50 meV left. The size correction (after Kumagai and Oba) uses a static permittivity of 7.2 to 9.9 by axis.", "Where La has a partly filled d or f shell, its levels are less sure, since r²SCAN misplaces such a shell.", "The remaining notes are on the crystal's structure and ground state.", "The gap in r²SCAN+rVV10 is typically 20 to 30% too narrow, by our tests.", "With spin–orbit coupling a gap in r²SCAN+rVV10 is usually too narrow, so it needn't be nearer the real one than the gap without."], "caution": "Some of these results are doubtful; see the notes after them.", "values": {"host_band_gap_eV": 5.27, "stable_charges": [1, 0], "further_charges_may_be_stable": true, "transition_levels": [{"charges": "+1/0", "above_valence_band_eV": null, "below_conduction_band_eV": null}], "formation_energy_with_fermi_level_at_valence_band_top_eV": {"+1": -1.5, "0": null}, "formation_energy_with_fermi_level_in_mid_gap_eV": 1.14, "growth_for_these_energies": {"favours_the_defect": "most", "chemical_potentials_from_elements_at_0_K_eV": {"La": -5.43, "Ba": -3.79}, "in_equilibrium_with": ["H₂ gas at 1000 K and 1 bar", "solid LaOI from the Materials Project"]}, "unpaired_electrons": {"+1": 0, "0": 1}}, "structure": {"cell": {"a": 7.981, "b": 4.481, "c": 11.002}, "sites": [["Ba", "4c", 0.1884, 0.25, 0.0813], ["O", "4c", 0.3676, 0.25, 0.4646], ["H", "4c", 0.285, 0.25, 0.4005], ["I", "4c", 0.4695, 0.25, 0.8195]], "relaxed_in": "r²SCAN+rVV10", "starting_structure": "a calculated one from the Materials Project"}, "ground_state": {"method": "r²SCAN+rVV10", "program": "our DFT code", "energy_above_hull_meV_per_atom": 0, "magnetic_order": "none"}, "notes_on_the_results": {"notes": ["Aligned by the mean electrostatic potential, HSE06's valence-band top lies 0.43 eV below r²SCAN+rVV10's, and its conduction-band bottom 0.15 eV above r²SCAN+rVV10's, whose gap is 4.70 eV with the supercell's settings. These values leave out spin–orbit coupling, which narrows the ground state's gap by 0.28 eV. Unless it is said below, a deep level stays put while those edges move, so its depth changes by that edge's shift.", "The formation energies and levels are from single points in our DFT code with r²SCAN+rVV10, at the same k-point, on the structures that VASP relaxed: the perfect cell's and the defect's at charges of +1, 0 and −1, and also as the trapped electron distorts it. The elements' energies are our DFT code's too, as the chemical potentials are. The structures, the spins, the orbitals that decide which states count and the relaxation that follows a capture are VASP's. So are r²SCAN's own gap and band edges above.", "The charges' crossing (+1/−1) lies 4.06 eV above the valence-band top.", "At a charge of +1, it has 3 O at 2.35 Å, 2 H at 2.82 Å and 3 I at 3.52 Å, where Ba had 3 O at 2.62 Å, 2 H at 3.00 Å and 3 I at 3.66 Å. At a charge of −1, it has 3 O at 2.06 to 2.59 Å, 2 H at 2.35 to 3.02 Å and 1 I at 3.38 Å, where Ba had 3 O at 2.62 Å, 2 H at 3.00 Å and 3 I at 3.66 Å (of which 2 I are now 4.34 Å away), and lies 0.8 Å off the site, and one H atom has moved 1.3 Å off its site. At a charge of 0 the defect has the localised electron. 100% of its orbital is on one La. The La's 3 bonds to O, of 2.35 Å, lengthen by 0.19 Å, and its 5 bonds to I, of 3.52 to 3.61 Å, lengthen by between 0.11 and 0.17 Å.", "The following capture's numbers are only for information, and aren't settled, since the energy of one of its two charges isn't. At a charge of 0 the defect can capture a hole from the valence-band top, which frees 3.38 eV. The atoms then move, by 4.6 amu^½ Å in mass-weighted distance, and give 0.95 eV to phonons, so the emission peaks at 2.43 eV. Of that relaxation, 0.28 eV is the correction for the cell's size, mostly for the ions' polarisation beyond it. The motion and its forces are only those within the cell. By the forces that set off that motion, the phonons' mean energy is 40 meV, and so the Huang–Rhys factor is 24. That makes the band 0.46 eV wide at half its height in the cold, and 0.57 eV at 300 K. The two states' parabolas cross 1.6 eV up, which is the classical barrier to capture without light. Any error in HSE06's gap passes into these energies.", "At a charge of 0 the electron settles on La, whose empty 4f levels r²SCAN puts too low, so that charge's energy and levels aren't settled. Whether a charge more negative than 0 is stable isn't known, since that turns on an energy that this method can't give.", "These numbers aren't settled, and are only for information. With the Fermi level at the valence-band top, the formation energy came out at 1.89 eV at a charge of 0 and 6.62 eV at −1. A localised carrier's energy is from an orbital of the distorted cell without it, and moves with its band edge from r²SCAN to HSE06. Counted from the valence-band top, the runs put the level (+1/0) at 3.38 eV and the level (0/−1) at 4.74 eV.", "H₂, I₂ and O₂ are taken as no richer than at 1000 K and 1 bar, and all else is at 0 K. With the Fermi level less than 1.50 eV above the valence-band top its energy is below zero, so it would form until it had pushed the Fermi level back.", "Only the nearest neighbours are listed, so longer bonds may be left out. HSE06 often makes so wide a gap too narrow, by a few tenths of an eV or, in the widest, by over 2 eV, so levels may lie further from one edge or both than is given, and one just inside the true gap may be missed. The edges' error also passes into the formation energies of charged states, and of those with a shallow or localised carrier.", "Since r²SCAN puts La's 4f levels too low, the charge of 0 may not be stable at all."]}, "run_times": {"this_property": ["Our DFT code, r²SCAN single point, 2 runs (16 atoms): 10 s (30 k-points) and 23 s (108 k-points) on 4 vCPUs (AMD EPYC).", "Our DFT code, r²SCAN single point with band energies (16 atoms, 30 k-points, bands at 66 k-points): 23 s on 16 vCPUs (Intel Xeon).", "Our DFT code, r²SCAN single point with band energies, 2 runs (16 atoms, 30 k-points): 13 s (bands at 6 k-points) and 14 s (bands at 9 k-points) on 4 vCPUs (AMD EPYC).", "Our DFT code, HSE06 single point with band energies (16 atoms, 20 k-points, bands at 2 k-points): 66 s on 16 vCPUs (AMD EPYC).", "Our DFT code, r²SCAN single point with band energies (16 atoms, 72 k-points, bands at 4 k-points): 18 s on 4 vCPUs (Intel Xeon).", "Our DFT code, r²SCAN DFPT Γ-point phonons, permittivity and Born charges with their ground state (16 atoms, 30 k-points, further k-points of its own for the field's response): 44 s on 16 vCPUs (AMD EPYC).", "pydefect, finite-size charge corrections, 20 runs: 2 to 3 s each on 4 vCPUs, summing to 50 s.", "Our DFT code, r²SCAN+rVV10 single point, 5 runs (64 atoms, 1 k-point): from 75 s (charged cell) to 2.5 min (spin-polarised) on 4 vCPUs (Intel Xeon), summing to 8.2 min.", "Our DFT code, r²SCAN+rVV10 single point with band energies, 2 runs (16 atoms, 72 k-points): 26 s (bands at 14 k-points) and 48 s (bands at 4 k-points) on 4 vCPUs (Intel Xeon).", "Its runs, timed or not, include those on the perfect crystal, and any on an element, but not those behind its hull of competing phases."]}}